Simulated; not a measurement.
{"fragment": "MoCl5", "formula": "MoCl5", "covered_by": "Al*, 16 in the cell, or 14.3 a nm²", "face": "Mo(110)", "about": "Part of a network of reactions for the thermal atomic layer deposition of Mo on itself. The slab was cut from the crystal at rev-vdW-DF2's lattice (a = 3.149 Å), and is 6.7 Å thick, with its lowest 50% of atoms held. In rev-vdW-DF2's tests of this slab with Cl, CO and an adatom, a finer k-mesh than the energies' moved an energy of adsorption by up to 0.03 eV (1.5%), a wider cell (where the site was the same) by 0.02 eV (0.8%), and more held layers by 0.02 eV (0.9%), where the percentages are of those energies' mean size. ", "method": "Plane-wave PAW DFT in our DFT code. rev-vdW-DF2 made the structures and vibrations, from starts that learned potentials proposed, and r²SCAN+rVV10, optB88-vdW and RPBE are single points on those structures. optB88-vdW is close kin to rev-vdW-DF2, so their agreement shows little. RPBE has no dispersion, so it binds large fragments too weakly, to the slab and to each other. A star marks what is adsorbed. Energies are electronic, with no zero-point energy unless they say so. PET-MAD ran with D3 dispersion. The slab is Mo64, with its lowest 32 atoms held, in a cell of 1.12 nm² by 27.5 Å, with a dipole correction. Its k-mesh is 2×2 shifted for structures and 3×3 for energies, which are extrapolated from a Gaussian smearing of 0.2 eV. Each energy had a search for lower electronic states. rev-vdW-DF2's also tested for a magnet, and the other methods have spin only where it found one. In a bond or a structure the slab's atoms are marked (s) and the layer's (l), and z is from the slab's highest atom under the layer alone. Atoms count as bonded within 1.22 times the sum of their covalent radii plus 0.1 Å, and hollows of different stacking aren't told apart. Wavenumbers are with the slab held still, so by the reduced mass the stretch of a bond to one of its atoms is too low, by up to about half where that atom is much the lighter. The layer is held still too, so the stretch of a heavy atom's bond to one of its light atoms can be several times too low. The layer serves as the surface. Its atoms stay near their places in the lowest arrangement found in which all touch the slab, and none of the slab's moves by over about 1.8 Å. Each energy is taken against that layer alone. Whatever the equation names is added to the whole layer. Whether such a layer would form, or last at a process's temperature, isn't tested here.", "the_layer_alone_in_rev-vdW-DF2": {"copies_by_their_bonds": {"Al to 3 Mo": 16}, "contacts_of_bonding_length_between_copies": {"Al–Al": 48}}, "known_errors": ["Against 9 binding energies of H, O and small molecules on Ru, Rh and Ir, derived from measurements, the mean absolute error was 0.33 eV (29% of the mean size) in rev-vdW-DF2, 0.49 (43%) in r²SCAN+rVV10, 0.33 (29%) in optB88-vdW and 0.29 (25%) in RPBE. In rev-vdW-DF2, all of them were too strong. RPBE's error is mostly that of NH₃ and two alkanes, which it binds too weakly or not at all. In rev-vdW-DF2, 7 differences between them of over 0.2 eV (0.61 on average) were 25% off, and 100% had the right sign. So rev-vdW-DF2 missed our pass mark (0.2 eV and 25%, with differences under 50% off and 85% right in sign). Trends between faces are barely tested. No measured case had a halogen, a precursor or a large ligand, or was on Mo or a compound.", "In all 26 whole reactions that were checked against tabulated enthalpies (of metal halides, carbonyls and RuO₄), all four methods put the way from the gaseous precursor to the film too far uphill, by a mean 1.6 to 1.9 eV a molecule (47% to 57% of the mean size). Their spread doesn't show this error, and how it's shared among the steps is unknown.", "That check is of clean faces. Among spectators only two values were checked, water's binding among O on Ru and CO's barrier to burning among O on Rh (with 0.44 of a layer, against the measured 0.5), and the mean absolute error was 0.18 eV (20% of the mean size) in rev-vdW-DF2, 0.33 (37%) in r²SCAN+rVV10, 0.18 (21%) in optB88-vdW and 0.27 (30%) in RPBE. These are too few for a pass.", "A lower arrangement may exist. A fragment that is no step's reactant has seldom had such a start.", "Of 161 random states and tops on covered faces, a search twice as long from another seed found one lower by over 0.1 eV for 29 (18%), by 1.12 eV at most, and only a higher one for 25. It found one for 1 of the 2 that had none.", "In 14 random cases with no spin in the narrower cells, VASP's r²SCAN+rVV10 gave the saddles' heights over their two ends within 0.008 eV of this program's on average (1.0% of their mean size), and 0.04 eV at worst."], "search": "The learned potential PET-MAD relaxed 112 starts, and then 96 changes to the lowest. The starts brought the free molecule down onto the layer, and as that could bond its centre to the surface, 72 more were docked. Another learned potential relaxed the lowest again, with more starts. DFT relaxed 5 of the proposed structures.", "reaction": "MoCl5(g) → MoCl5*", "its_energy_eV": {"covered": {"rev-vdW-DF2": -4.27, "r²SCAN+rVV10": -4.81, "optB88-vdW": -4.25, "RPBE": -2.58, "range": "2.23 eV, 56% of their mean size (0.56 eV without RPBE)", "signs": "agree"}, "clean": {"rev-vdW-DF2": -6.33, "r²SCAN+rVV10": -6.95, "optB88-vdW": -6.17, "RPBE": -4.09}}, "rise_from_the_clean_face_eV": {"rev-vdW-DF2": 2.06, "r²SCAN+rVV10": 2.14, "optB88-vdW": 1.92, "RPBE": 1.51, "range": "0.63 eV, 33% of their mean size (0.22 eV without RPBE)", "signs": "agree"}, "in_rev-vdW-DF2": {"bonded": "Mo to 4 Al; Cl to 1 Al (×3); Cl to 2 Al", "bonded_on_the_clean_face": "Mo to 4 Mo; Cl to 3 Mo (×4)", "bonds_to_the_slab_Å": {"Mo1–Al(l)": [2.56, 2.73, 2.73, 2.92], "Cl3–Al(l)": [2.35], "Cl4–Al(l)": [2.31], "Cl5–Al(l)": [2.39, 2.64], "Cl6–Al(l)": [2.27]}, "own_bonds_Å": {"Mo1–Cl2": 2.36, "Mo1–Cl3": 2.47, "Mo1–Cl4": 2.53, "Mo1–Cl5": 2.71, "Mo1–Cl6": 2.56}, "bader_charge_e": -3.25, "bader_charges_e": {"Mo1": 0.18, "Cl2": -0.52, "Cl3": -0.69, "Cl4": -0.72, "Cl5": -0.77, "Cl6": -0.74}, "work_function_eV": {"the_layer_alone": 4.59, "with_it": 5.58}, "moment_of_the_cell_μB": 0.45, "structure_Å": "Mo1 0.00 0.00 4.16; Cl2 -0.10 -0.26 6.50; Cl3 1.04 2.21 4.53; Cl4 2.28 -1.06 4.43; Cl5 -0.60 -2.64 4.26; Cl6 -2.15 1.33 4.50; Al(l) -1.03 -1.16 2.12; Al(l) 1.03 1.65 2.25; Al(l) 1.66 -0.93 2.21; Al(l) -1.72 1.42 2.28; Al(l) 0.00 -3.73 2.21"}, "doubts": ["Some of these results are doubtful; see the notes after them."], "notes_on_the_results": {"doubts": ["On PET-MAD 20 of 112 starts of MoCl5* broke up, so it may split as it lands. Its state is only the lowest that stayed whole.", "In rev-vdW-DF2 2 of 4 starts of MoCl5* on the clean face didn't stay as they were. The lowest of those became MoCl* + 4 Cl*, 1.61 eV below the given state, which may be short-lived.", "On PET-MAD 62 of 64 starts of MoCl5* on the clean face broke up, so it may split as it lands. Its state is only the lowest that stayed whole."]}, "run_times": ["a search for a fragment's layers with the learned potential PET-MAD (82 atoms): 610 s on 16 vCPUs (AMD EPYC).", "anneals by molecular dynamics, and relaxations with a learned potential, and not DFT (80 atoms): 119 s on one shared H100.", "relaxations with a learned potential, and not DFT, 2 runs (80 to 86 atoms): 1 to 30 s each on one shared H100.", "rev-vdW-DF2 relaxation of a slab in our DFT code, 8 runs (80 to 86 atoms): 33 to 613 s each on 16 vCPUs (AMD EPYC, Intel Xeon).", "rev-vdW-DF2 single point on a slab in our DFT code, with a search for lower electronic states, 4 runs (80 to 86 atoms): 63 to 759 s each on 16 vCPUs (AMD EPYC, Intel Xeon).", "a search for a fragment's poses with the learned potential PET-MAD (86 atoms): 942 s on 16 vCPUs (AMD EPYC).", "r²SCAN+rVV10 single point on a slab in our DFT code, with a search for lower electronic states, 2 runs (80 to 86 atoms): 371 to 489 s each on 16 vCPUs (AMD EPYC, Intel Xeon).", "optB88-vdW single point on a slab in our DFT code, with a search for lower electronic states, 2 runs (80 to 86 atoms): 86 to 358 s each on 16 vCPUs (AMD EPYC).", "RPBE single point on a slab in our DFT code, with a search for lower electronic states, 2 runs (80 to 86 atoms): 42 to 191 s each on 16 vCPUs (AMD EPYC).", "rev-vdW-DF2 force constants of an adsorbate by finite differences in our DFT code (86 atoms): 1,032 s on 16 vCPUs (AMD EPYC)."]}